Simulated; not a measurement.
{"formula": "TbPS4", "space_group": "I4_1/acd", "property": "Bader charges", "method": {"name": "r²SCAN, with Bader's analysis of the density", "program": "our DFT code", "known_error": "In our tests on ten compounds of lanthanides with 4f in the core, our DFT code's charge on the lanthanide was 0.03 to 0.08 e higher than VASP's, and no other element's differed by more."}, "notes": ["A Bader charge is not an oxidation state: in a salt it's usually smaller, and in an alloy it also counts how the atoms share the space.", "Our own script averages the atoms' charges, and gives any maximum of the density on a bond between two like atoms of a non-metal or metalloid to those atoms.", "The remaining notes are on the crystal's structure and ground state.", "Tb is calculated as trivalent, with its 4f electrons held in the core, so their moment and levels are left out. Its PAW file is pslibrary's, regenerated with an added f projector that was set by agreement with VASP.", "The gap in r²SCAN is usually too narrow, but the 4f levels that are left out, above all Pr's and Tb's, can really lie inside a wide gap, and make the real one narrower still."], "values": {"mean_charges_e": {"Tb": 2.01, "P": 1.67, "S": -0.92}, "mean_basin_volumes_Å3": {"Tb": 16.5, "P": 9.9, "S": 27.9}}, "structure": {"origin_choice": 2, "cell": {"a": 10.755, "c": 19.102}, "sites": [["Tb", "8a", 0, 0.25, 0.375], ["Tb", "8b", 0, 0.25, 0.125], ["P", "16e", 0.0376, 0, 0.25], ["S", "32g", 0.0662, 0.0038, 0.839], ["S", "32g", 0.0884, 0.1134, 0.0031]], "relaxed_in": "r²SCAN", "starting_structure": "a measured one from the Crystallography Open Database"}, "ground_state": {"method": "r²SCAN", "program": "our DFT code", "energy_above_hull_meV_per_atom": 0, "magnetic_order_without_4f_moments": "none"}, "run_times": {"this_property": ["Our DFT code, r²SCAN single point with Bader charges (48 atoms, 36 k-points): 31 s on 16 vCPUs (AMD EPYC)."]}}